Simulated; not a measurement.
{"formula": "CdSnP2", "space_group": "I-42d", "property": "a calculation that gave no result", "of": "the electronic and static permittivities, Born charges and optical vibrations at Γ", "method": {"name": "the dielectric response, starting from the crystal as relaxed in HSEsol", "program": "our DFT code", "in_general": "Perturbation theory gives the electronic permittivity and Born charges, without dispersion corrections. Where it can't take the ground state's functional, the crystal is relaxed in another. Harmonic vibrations give the ions' part. Against measurements, r²SCAN's electronic permittivity was typically 5% off (HSE06's 2%), at worst 31% high or 66% low, and the top frequency 3%. Across 120 crystals, r²SCAN's static permittivity was typically 4% off below 20, and 21% above. Our DFT code gives the electrons' response and force constants. A repeat uses VASP. Our own scripts take slopes where VASP gives only forces or Berry phases, impose symmetry and sum rules, find the modes, and apply Gonze and Lee's formulas."}, "notes": ["Its times may leave out other runs that it had begun."], "structure": {"cell": {"a": 5.874, "c": 11.49}, "sites": [["Cd", "4a", 0, 0, 0], ["Sn", "4b", 0, 0, 0.5], ["P", "8d", 0.2573, 0.25, 0.125]], "relaxed_in": "HSEsol", "starting_structure": "a calculated one from the Materials Project"}, "notes_on_the_results": {"notes": ["It was stopped before it finished."]}, "run_times": {"this_calculation": ["Our DFT code, HSEsol DFPT Γ-point phonons with their ground state (8 atoms, 32 k-points): 5.4 min on 16 vCPUs (AMD EPYC).", "Our DFT code, r²SCAN DFPT Γ-point phonons with their ground state (8 atoms, 32 k-points): 1.7 min on 4 vCPUs (AMD EPYC).", "Our DFT code, r²SCAN DFPT Γ-point phonons with their ground state (8 atoms, 147 k-points): 88 s on 16 vCPUs (AMD EPYC).", "Our DFT code, HSEsol single point (8 atoms, 36 k-points): 21 s on 16 vCPUs (AMD EPYC).", "Our DFT code, HSEsol DFPT permittivity and Born charges with their ground state (8 atoms, 36 k-points): 6.1 min on 16 vCPUs (AMD EPYC).", "Our DFT code, HSEsol DFPT permittivity and Born charges with their ground state, unfinished (8 atoms, 147 k-points): 5.0 h on 16 vCPUs (AMD EPYC).", "Together these used 84 vCPU-hours."]}}